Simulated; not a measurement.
{"formula": "Na2Li3AuO4", "space_group": "C2/m", "property": "effective masses", "method": {"name": "r²SCAN without spin–orbit coupling or phonons, as the bare bands' conductivity masses, averaged over each edge's carriers at 300 K", "program": "The DFT code and BoltzTraP2 26.3.1"}, "notes": ["A carrier's mass is the harmonic mean over directions.", "The distance to the next band is the least at one k-point, among the states within 0.1 eV of the edge.", "Spin–orbit coupling on its heavy atoms can change the masses markedly.", "Coordinates of k are in the reciprocal axes of the conventional cell.", "The remaining notes are on the crystal's structure and ground state.", "In our tests on compounds of Rh, Ir, Pd, Pt or Au with oxygen or a halogen, the gap in r²SCAN was typically 30 to 50% narrower than HSE06's, which may itself be too wide."], "caution": "Some of these results are doubtful; see the notes after them.", "values": {"electron_mass_mₑ": 1.4, "electron_masses_by_direction_mₑ": {"at 8° from [101]": 0.7, "along b": 2.1, "at 5° from [10−1]": 6.1}, "electron_density_of_states_mass_mₑ": 2.0, "effective_density_of_conduction_states_at_300_K_per_cm3": 7.3e+19, "conduction_bottom_at": "zone-boundary point k = (0, 1, 0.5)", "distance_to_the_next_conduction_band_eV": 1.34, "hole_mass_mₑ": 3.0, "hole_masses_by_direction_mₑ": {"at 2° from [101]": 1.8, "along b": 3.2, "along [10−1]": 7.7}, "hole_density_of_states_mass_mₑ": 3.3, "effective_density_of_valence_states_at_300_K_per_cm3": 1.5e+20, "valence_top_at": "zone-boundary point k = (0, 1, 0.5)", "distance_to_the_next_valence_band_eV": 0.17}, "structure": {"cell": {"a": 4.919, "b": 9.77, "c": 5.159, "beta": 108.22}, "sites": [["Na", "4g", 0, 0.3125, 0], ["Li", "2a", 0, 0, 0], ["Li", "4h", 0, 0.214, 0.5], ["Au", "2d", 0, 0.5, 0.5], ["O", "8j", 0.2299, 0.1422, 0.2788]], "relaxed_in": "r²SCAN", "starting_structure": "a calculated one, made by putting other elements into a structure from the Materials Project or the Crystallography Open Database and relaxing it with the learned potential PET-OMat"}, "ground_state": {"method": "r²SCAN", "program": "dft", "energy_above_hull_meV_per_atom": 24, "magnetic_order": "none"}, "notes_on_the_results": {"on_the_method": {"known_error": "We have no test on bands as narrow as its holes', whose masses depend strongly on the functional, and whose real carriers often hop as small polarons."}}, "run_times": {"this_property": ["r²SCAN single point with band energies, 2 runs (10 atoms, 80 k-points): 8 s (bands at 174 k-points) and 12 s (bands at 160 k-points) on 4 vCPUs.", "r²SCAN single point with band energies, 3 runs (10 atoms, 80 k-points): from 4 s (bands at 269 k-points) to 6 s (bands at 320 k-points) on 16 vCPUs (AMD EPYC), summing to 15 s.", "BoltzTraP2, band interpolation and Boltzmann transport (10 atoms, 4 bands, 583 irreducible k-points): 17 s on 4 vCPUs (AMD EPYC).", "Together these used 6.5 vCPU-minutes."]}}